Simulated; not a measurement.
{"formula": "Bi3InS6", "space_group": "Cmc2_1", "property": "refractive index and optical absorption", "method": {"name": "r²SCAN with spin–orbit coupling, by independent particles, with the shift that would give HSE06's gap without the coupling, and without excitons, local fields or phonons", "program": "dft", "known_error": "In our tests it missed 15 measured gaps of compounds of Tl, Pb or Bi by 0.4 eV on average, mostly too low, and eight refractive indices were 4% too high."}, "notes": ["Each transition is smeared by 0.1 eV, which limits how well an onset is placed.", "The remaining notes are on the crystal's structure and ground state.", "Without spin–orbit coupling, the gap in r²SCAN+rVV10 of a compound of Pb, Bi or Po can be far wider than the real one, as it is in PbTe and Bi₂Te₃.", "With spin–orbit coupling a gap in r²SCAN+rVV10 is usually too narrow, so it needn't be nearer the real one than the gap without."], "values": {"refractive_index_at_long_wavelengths": 3.49, "electronic_permittivity": 12.1, "refractive_index_at_589_nm": 4.59, "refractive_index_at_589_nm_by_polarisation": {"along a": 4.64, "along b": 4.63, "along c": 4.5}, "birefringence_at_long_wavelengths": 0.098, "birefringence_at_589_nm": 0.14, "abbe_number": null, "onset_of_direct_absorption_at_1_per_μm_eV": 1.61, "onset_above_band_gap_eV": 0.06, "onset_of_direct_absorption_at_10_per_μm_eV": 1.9, "direct_absorption_at_589_nm_per_μm": 20, "efficiency_of_an_ideal_solar_cell_0.5_μm_thick_by_direct_absorption_percent": 28.8}, "structure": {"cell": {"a": 11.064, "b": 13.673, "c": 6.662}, "sites": [["Bi", "4a", 0, 0.0997, 0], ["Bi", "8b", 0.1879, 0.3968, 0.0693], ["In", "4a", 0, 0.3024, 0.6058], ["S", "4a", 0, 0.2775, 0.2459], ["S", "4a", 0, 0.4632, 0.7747], ["S", "8b", 0.1617, 0.03, 0.2828], ["S", "8b", 0.1707, 0.2299, 0.7981]], "relaxed_in": "r²SCAN+rVV10", "starting_structure": "a calculated one from the Alexandria database"}, "ground_state": {"method": "r²SCAN+rVV10", "program": "dft", "energy_above_hull_meV_per_atom": 61, "magnetic_order": "none"}, "notes_on_the_results": {"notes": ["Every transition is moved up by 0.36 eV, which without the coupling would make the least direct gap 2.23 eV, as in HSE06. The coupling narrows r²SCAN's least direct gap by 0.63 eV, to 1.25 eV, which the shift makes 1.61 eV. It narrows r²SCAN's band gap by 0.58 eV, and the same change turns the 2.12 eV in HSE06 into 1.54 eV.", "Up to 9 eV, the mean ε₂, smoothed, has a peak of 15 at 3.2 eV.", "Light of 589 nm lies above the direct gap, so the index there is the real part of a complex one, which we haven't tested and which can change fast with the wavelength. The mean index doesn't rise from 656 nm to 486, where it is 4.39 and 4.21, so it has no Abbe number.", "Sunlight (AM1.5G) offers 27.5 mA/cm² above the band gap of 1.54 eV, of which a film 500 nm thick on a mirror, with no reflection at its front, absorbs 25.2 by direct transitions. With only the radiative loss of a perfect absorber with that gap, a film's efficiency would be 28.8%.", "Without the coupling, by the same functional and shift, absorption would reach 1 per μm at 2.23 eV, which is 0.11 eV above its band gap of 2.12 eV; the index at 589 nm would be 3.98; a film's efficiency would be 16.6%."]}, "run_times": {"this_property": ["r²SCAN single point, 2 runs (20 atoms): 11 s (16 k-points) and 32 s (90 k-points) on 4 vCPUs (AMD EPYC).", "r²SCAN single point with band energies, 2 runs (20 atoms, 16 k-points, bands at 50 k-points): 15 to 20 s each on 16 vCPUs (AMD EPYC).", "HSE06 single point with band energies (20 atoms, 16 k-points, bands at 5 k-points): 67 s on 16 vCPUs (AMD EPYC).", "r²SCAN+SOC single point with band energies (20 atoms, 16 k-points, with a search for the band edges over many further k-points): 26 s on 16 vCPUs (AMD EPYC).", "r²SCAN+SOC single point with independent-particle optics (20 atoms, 36 k-points, 972-point k-mesh for the optics, 184 empty bands): 60 min on 32 vCPUs (AMD EPYC).", "r²SCAN single point with independent-particle optics (20 atoms, 36 k-points, 972-point k-mesh for the optics, 92 empty bands): 5.8 min on 16 vCPUs (AMD EPYC).", "r²SCAN single point with independent-particle optics (20 atoms, 48 k-points, 92 empty bands): 18 min on 4 vCPUs (AMD EPYC).", "Together these used 35 vCPU-hours."]}}